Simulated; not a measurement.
{"formula": "MgZn3Sb3", "space_group": "R-3", "property": "Bader charges", "method": {"name": "r²SCAN, with Bader's analysis of the density", "program": "our DFT code", "known_error": "In our tests on over 100 crystals, our DFT code's and VASP's mean charges of an element differed by 0.01 e in the median, and by about 0.3 e at most, in perchlorates, where our DFT code's match a calculation with all the electrons."}, "notes": ["A Bader charge is not an oxidation state: in a salt it's usually smaller, and in an alloy it also counts how the atoms share the space.", "Our own script averages the atoms' charges, and gives any maximum of the density on a bond between two like atoms of a non-metal or metalloid to those atoms.", "Electrons between the atoms, as in an electride, count as an atom's unless the density has a maximum there.", "The values leave out spin–orbit coupling."], "structure": {"cell": {"a": 7.349, "c": 21.882}, "sites": [["Mg", "6c", 0, 0, 0.1639], ["Zn", "18f", 0.0015, 0.3283, 0.9638], ["Sb", "18f", 0.001, 0.3396, 0.0879]], "relaxed_in": "r²SCAN", "starting_structure": "a calculated one from the Alexandria database"}, "values": {"mean_charges_e": {"Mg": 1.58, "Zn": 0.31, "Sb": -0.83}, "mean_basin_volumes_Å3": {"Mg": 7.5, "Zn": 16.8, "Sb": 37.6}}, "ground_state": {"method": "r²SCAN", "program": "our DFT code", "energy_above_hull_meV_per_atom": 46, "magnetic_order": "none"}, "run_times": {"this_property": ["Our DFT code, r²SCAN single point with Bader charges (14 atoms, 320 k-points): 19 s on 16 vCPUs (AMD EPYC)."]}}